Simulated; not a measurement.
{"formula": "NaSn2(PO4)3", "space_group": "R-3c", "property": "band gap under pressure", "method": {"name": "r²SCAN, from cells of slightly less and more volume with the shape and atoms relaxed, at 0 K", "program": "dft", "known_error": "In our tests of r²SCAN on nine mostly stiff crystals without moments, the gap's dE/d ln V was on average 1.0 eV from the measured one and its dE/dP 7 meV per GPa, though a soft crystal's error per GPa can be many times that."}, "notes": ["The slopes leave out spin–orbit coupling, which can change them.", "The remaining notes are on the crystal's structure and ground state.", "The gap in r²SCAN is typically 20 to 30% too narrow, by our tests."], "values": {"gap_slope_with_pressure_meV_per_GPa": 89.0, "gap_slope_with_log_volume_eV": -9.93, "least_direct_gap_slope_with_log_volume_eV": -9.93, "hydrostatic_bulk_modulus_GPa": 112}, "structure": {"cell": {"a": 8.673, "c": 22.231}, "sites": [["Na", "6b", 0, 0, 0], ["Sn", "12c", 0, 0, 0.1452], ["P", "18e", 0.2926, 0, 0.25], ["O", "36f", 0.0182, 0.2053, 0.1929], ["O", "36f", 0.0222, 0.1887, 0.9146]], "relaxed_in": "r²SCAN", "starting_structure": "a calculated one from the Materials Project"}, "ground_state": {"method": "r²SCAN", "program": "dft", "energy_above_hull_meV_per_atom": 0, "band_gap_eV": 4.18, "band_gap_with_spin_orbit_eV": 4.18, "magnetic_order": "none"}, "notes_on_the_results": {"notes": ["With 2% less and more volume (steps of 0.02 in ln V), and the shape and atoms relaxed, the pressure changes by +2.31 and −2.16 GPa, which is a bulk modulus of 112 GPa. Each 1% of volume changes a by 0.20% and c by 0.61%.", "The r²SCAN gap changes by +194 meV when squeezed and by −203 meV when stretched, so dE/d ln V is −9.93 eV and dE/dP is 89.0 meV per GPa.", "The gap stays direct, so the least direct gap has nearly the same slope."]}, "run_times": {"this_property": ["r²SCAN relaxation in a fixed cell, 5 runs (36 atoms, 108 k-points): from 18 s (2 steps) to 31 s (6 steps) on 16 vCPUs (AMD EPYC), summing to 2.1 min.", "r²SCAN single point with band energies, 3 runs (36 atoms, bands at 24 k-points): from 11 s to 12 s (both of those: 25 k-points) on 16 vCPUs (AMD EPYC), summing to 35 s.", "Together these used 42 vCPU-minutes."]}}